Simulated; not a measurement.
{"formula": "La6In2ON", "space_group": "Fm-3m", "property": "Bader charges", "method": {"name": "r²SCAN+rVV10, with Bader's analysis of the density", "program": "our DFT code", "known_error": "In our tests on over 100 crystals, our DFT code's and VASP's mean charges of an element differed by 0.01 e in the median, and by about 0.3 e at most, in perchlorates, where our DFT code's match a calculation with all the electrons."}, "notes": ["A Bader charge is not an oxidation state: in a salt it's usually smaller, and in an alloy it also counts how the atoms share the space.", "Our own script averages the atoms' charges, and gives any maximum of the density on a bond between two like atoms of a non-metal or metalloid to those atoms.", "Electrons between the atoms, as in an electride, count as an atom's unless the density has a maximum there."], "values": {"mean_charges_e": {"La": 1.18, "In": -1.87, "O": -1.48, "N": -1.87}, "mean_basin_volumes_Å3": {"La": 25.3, "In": 42.3, "O": 12.9, "N": 14.3}}, "structure": {"cell": {"a": 10.176}, "sites": [["La", "24e", 0.252, 0, 0], ["In", "8c", 0.25, 0.25, 0.25], ["O", "4a", 0, 0, 0], ["N", "4b", 0.5, 0.5, 0.5]], "relaxed_in": "r²SCAN+rVV10", "starting_structure": "a calculated one from the Open Quantum Materials Database"}, "ground_state": {"method": "r²SCAN+rVV10", "program": "our DFT code", "energy_above_hull_meV_per_atom": 0, "magnetic_order": "none"}, "run_times": {"this_property": ["Our DFT code, r²SCAN+rVV10 single point with Bader charges (10 atoms, 7×7×7 k-mesh): 22 s on 4 vCPUs (AMD EPYC)."]}}